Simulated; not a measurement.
{"formula": "C12H34B12N4", "space_group": "P-1", "property": "relaxed structure and formation energy", "method": {"name": "r²SCAN+rVV10", "program": "dft", "known_error": "On molecular and organic crystals with hydrogen in our tests, none with a Hubbard U, it put 14 formation energies 0.1 eV per atom below their measured enthalpies, and made volumes 5% too small, on average. Its competing phases and elements may have used any of our builds. Put on one zero, their energies agreed within 0.13 meV per atom in nine of ten, but about one magnetic run in fifty ended in another state."}, "notes": ["The hull is built from a list of measured and predicted phases of these elements, in the same method. Most of those were relaxed by a learned potential and then loosely by DFT, which in a few left the potential's cell as it was.", "The formation energy leaves out zero-point energy, which matters with so much hydrogen.", "The cohesive energy is relative to free atoms, and not to free molecules.", "An organic compound can lie far above the hull and still keep, since its bonds change only over high barriers.", "The groups are judged by their atoms' distances, and leave out bonds to metals.", "A label such as C1 counts that element's sites, in the structure's order.", "The formation energy is relative to graphite, H₂ molecules, α-rhombohedral B and N₂ molecules.", "Our list of phases has no other structure of this formula, so none was compared.", "In a crystal of molecules, the gap in r²SCAN+rVV10 was typically 35 to 45% narrower than by G₀W₀ in our tests."], "structure": {"cell": {"a": 8.118, "b": 8.275, "c": 8.704, "alpha": 69.33, "beta": 83.43, "gamma": 68.15}, "sites": [["C", "2i", 0.0814, 0.2289, 0.0711], ["C", "2i", 0.0778, 0.204, 0.7947], ["C", "2i", 0.145, 0.1078, 0.5483], ["C", "2i", 0.2334, 0.2688, 0.1173], ["C", "2i", 0.2637, 0.9607, 0.9761], ["C", "2i", 0.2807, 0.9271, 0.832], ["H", "2i", 0.0231, 0.6633, 0.2626], ["H", "2i", 0.032, 0.6457, 0.9829], ["H", "2i", 0.021, 0.2207, 0.5002], ["H", "2i", 0.0348, 0.1411, 0.1786], ["H", "2i", 0.1458, -0.0199, 0.5382], ["H", "2i", 0.1612, 0.4694, 0.4782], ["H", "2i", 0.188, 0.3446, 0.2037], ["H", "2i", 0.2152, 0.8392, 0.3407], ["H", "2i", 0.2225, 0.6425, 0.7091], ["H", "2i", 0.2574, 0.1402, 0.4829], ["H", "2i", 0.2855, 0.3504, 0.0092], ["H", "2i", 0.3301, 0.8771, 0.0933], ["H", "2i", 0.3412, 0.1401, 0.1776], ["H", "2i", 0.3634, 0.809, 0.7983], ["H", "2i", 0.3894, 0.5481, 0.1769], ["H", "2i", 0.4093, 0.229, 0.7746], ["H", "2i", 0.508, 0.1716, 0.4477], ["B", "2i", 0.3021, 0.4822, 0.4865], ["B", "2i", 0.3333, 0.6976, 0.4072], ["B", "2i", 0.3384, 0.5834, 0.6227], ["B", "2i", 0.4353, 0.5278, 0.3109], ["B", "2i", 0.4453, 0.3424, 0.6607], ["B", "2i", 0.5047, 0.3083, 0.4684], ["N", "2i", 0.1359, 0.1335, 0.9502], ["N", "2i", 0.1636, 0.0804, 0.721]], "relaxed_in": "r²SCAN+rVV10", "before_relaxation": {"source": "a measured one from the Crystallography Open Database", "space_group": "P-1", "cell": {"a": 8.268, "b": 8.673, "c": 8.846, "alpha": 69.76, "beta": 84.53, "gamma": 67.52}, "sites": [["C", "2i", 0.0809, 0.2175, 0.064], ["C", "2i", 0.0845, 0.1987, 0.789], ["C", "2i", 0.1507, 0.1126, 0.5442], ["C", "2i", 0.2189, 0.2703, 0.1049], ["C", "2i", 0.2646, 0.9628, 0.9677], ["C", "2i", 0.2836, 0.9341, 0.8268], ["H", "2i", 0.001, 0.691, 0.259], ["H", "2i", 0.026, 0.686, 0.976], ["H", "2i", 0.036, 0.197, 0.505], ["H", "2i", 0.051, 0.14, 0.16], ["H", "2i", 0.156, 0.008, 0.53], ["H", "2i", 0.17, 0.486, 0.4812], ["H", "2i", 0.177, 0.332, 0.179], ["H", "2i", 0.226, 0.823, 0.3524], ["H", "2i", 0.242, 0.635, 0.702], ["H", "2i", 0.245, 0.139, 0.49], ["H", "2i", 0.251, 0.347, 0.007], ["H", "2i", 0.32, 0.896, 0.066], ["H", "2i", 0.325, 0.153, 0.16], ["H", "2i", 0.361, 0.833, 0.797], ["H", "2i", 0.384, 0.551, 0.191], ["H", "2i", 0.42, 0.253, 0.763], ["H", "2i", 0.5, 0.197, 0.451], ["B", "2i", 0.3015, 0.4902, 0.4887], ["B", "2i", 0.3352, 0.6936, 0.4102], ["B", "2i", 0.3469, 0.5833, 0.622], ["B", "2i", 0.4275, 0.5307, 0.3147], ["B", "2i", 0.4483, 0.3514, 0.6581], ["B", "2i", 0.4979, 0.3194, 0.4686], ["N", "2i", 0.1384, 0.1292, 0.943], ["N", "2i", 0.1692, 0.0832, 0.7158]]}}, "values": {"formation_energy_eV_per_atom": -0.154, "energy_above_hull_meV_per_atom": 226, "cohesive_energy_eV_per_atom": 4.46, "band_gap_eV": 4.9, "gap_is_direct": false, "least_direct_gap_eV": 4.95, "density_g_per_cm3": 1.19, "volume_Å3_per_atom": 8.19, "magnetic_order": "none", "covalent_groups_of_non_metals_per_formula_unit": {"C6H11N2": 2, "B12H12": 1}, "dimensions_of_bonding": 0, "is_polar": false, "nearest_neighbours_Å": {"C–H": 1.08, "H–B": 1.2, "C–N": 1.33}, "neighbours": {"C1": "2 H at 1.09 Å (108° apart), 1 N at 1.46 Å and 1 C at 1.52 Å (N–C–C 111°)", "C2": "1 H at 1.08 Å and 2 N at 1.33 Å (N–C–N 108°)", "C3": "3 H at 1.09 Å and 1 N at 1.46 Å", "C4": "3 H at 1.09 Å and 1 C at 1.52 Å", "C5 and C6": "1 H at 1.08 Å, 1 C at 1.36 Å and 1 N at 1.38 Å (C–C–N 107°)", "H1, H2, H3, H4, H5, H7, H10, H11, H12, H13 and H14": "1 C at 1.08 to 1.09 Å", "H6, H8, H9, H15, H16 and H17": "1 B at 1.20 Å", "B1, B2, B3, B4, B5 and B6": "1 H at 1.20 Å and 5 B at 1.77 to 1.78 Å", "N1 and N2": "3 C at 1.33 to 1.46 Å"}, "lowest_mixture_of_other_formulas": [{"formula": "CH4", "space_group": "I-43m", "share_of_atoms": 0.685, "formation_energy_eV_per_atom": -0.258, "structure_is_from": "the Materials Project"}, {"formula": "B4C", "space_group": "Cm", "share_of_atoms": 0.161, "formation_energy_eV_per_atom": -0.13, "structure_is_from": "the Materials Project"}, {"formula": "BN", "space_group": "P6_3/mmc", "share_of_atoms": 0.129, "formation_energy_eV_per_atom": -1.409, "structure_is_from": "the Materials Project"}, {"formula": "C", "share_of_atoms": 0.024}], "energy_above_that_mixture_meV_per_atom": 226}, "measured": ["Measured at an unlisted temperature: a = 8.268 Å, b = 8.673 Å, c = 8.846 Å, α = 69.76°, β = 84.53° and γ = 67.52° (Shackelford et al., Organic letters, 2009; COD 1503887). The relaxed volume is 7.6% smaller. In the measured cell, the relaxed fractional coordinates put every atom but H within 0.17 Å of its measured place, and every H within 0.32 Å. A measured place of H is often rough, above all where it was found with X-rays, which hardly see H and put it too near the atom that it is bonded to."], "notes_on_the_results": {"notes": ["DFT reaches this structure both by itself and after a learned potential has taken the relaxation's first steps. No distortion of lower symmetry was looked for, except any that an order of spins or orbitals brings, so the crystal may be unstable against one.", "Its volume ends 8% smaller than in the measured structure from which it began. The calculation leaves out thermal and zero-point expansion.", "The strongest bonds, judged by their lengths, form separate B₁₂H₁₂ and C₆H₁₁N₂ groups, and the shortest contact between those is H–H at 2.09 Å. Between atoms other than H it is N–N at 3.51 Å.", "No moments survive from a start with parallel spins.", "The band gap is indirect, from a point near k = (0.44, 0.4, 0.33) to the zone-boundary point k = (0.5, 0.5, 0). At their nearest, the two edges' k-points lie 0.30 Å⁻¹ apart. The least direct gap lies at a point near k = (0.44, 0.4, 0.17). Here k is in the reciprocal axes of the conventional cell."]}, "run_times": {"relaxation_and_ground_state": ["The learned potential PET-MAD, first guess at the structure, which DFT may not use (62 atoms): 49 s on 4 vCPUs (AMD EPYC).", "r²SCAN+rVV10 single point, 2 runs (62 atoms, 18 k-points, spin-polarised): 11 to 12 s each on 16 vCPUs (AMD EPYC).", "r²SCAN+rVV10 relaxation, 3 runs (62 atoms): from 21 s (18 k-points, 12 steps) to 22 s (80 k-points, 2 steps) on 16 vCPUs (AMD EPYC), summing to 64 s.", "r²SCAN+rVV10 single point with band energies, 2 runs (62 atoms, 3×3×3 k-mesh): 21 s (bands at 107 k-points) and 22 s (bands at 90 k-points) on 16 vCPUs (AMD EPYC).", "Together these used 38 vCPU-minutes."]}}